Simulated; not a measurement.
{"formula": "MgCo", "space_group": "Fd-3m", "property": "a calculation that gave no result", "of": {"calculation": "small strains"}, "method": {"name": "small strains, for the crystal as relaxed in r²SCAN", "program": "The DFT code for the ground state"}, "notes": ["The remaining notes are on the crystal's structure and ground state.", "r²SCAN puts the magnetic metals Cr, Fe and Co too low in energy beside many of their compounds, so one that has been made can seem unstable, most of all where that element is among its competing phases.", "r²SCAN can give a metal moments that are too large, or that the real one lacks, and can choose the wrong order."], "structure": {"origin_choice": 2, "cell": {"a": 11.351}, "sites": [["Mg", "48f", 0.4256, 0.125, 0.125], ["Co", "16c", 0, 0, 0], ["Co", "32e", 0.2016, 0.2016, 0.2016]], "relaxed_in": "r²SCAN", "starting_structure": "a calculated one from the Materials Project"}, "ground_state": {"method": "r²SCAN", "program": "dft", "energy_above_hull_meV_per_atom": 42, "magnetic_order": "ferromagnetic"}, "notes_on_the_results": {"notes": ["A strained cell's electrons did not reach self-consistency."]}, "run_times": {"this_calculation": ["r²SCAN relaxation in a fixed cell for the elastic constants, with its SCF unconverged, 2 runs (24 atoms, 9×9×9 k-mesh, spin-polarised, 3 steps): 19 to 63 min each on 16 vCPUs.", "r²SCAN relaxation in a fixed cell for the elastic constants, with its SCF unconverged, 2 runs (24 atoms, 9×9×9 k-mesh, spin-polarised): 2.8 min (4 steps) and 5.0 min (3 steps) on one H100 GPU.", "Together these used 22 vCPU-hours and 7.8 min of an H100."]}}